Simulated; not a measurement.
{"formula": "Rb2Mg5Pb3", "space_group": "I4/mmm", "property": "orbital make-up of the electronic states", "method": {"name": "r²SCAN, with Löwdin's projections of the states", "program": "our DFT code", "known_error": "In our tests on 61 crystals, our DFT code and VASP agreed within 0.05 eV on a centre and 1 point on a share nine times in ten, but another choice of orbitals often changes a share by 10 to 60% of itself, and typically moves a centre by 0.1 eV, or by 0.3 for an early metal's d and 0.7 for a metal's p."}, "notes": ["Our DFT code projects the states on free atoms' orbitals, made orthogonal by Löwdin's method, and our own script averages over energy, so counts and shares are approximate.", "A shell's centre is the mean energy of the middle 80% of its filled states, over all its element's atoms, and its marks are the means around their 10% and 90% points. Its count includes its share of the bonds, so a formally empty shell has one too.", "Energies are from the Fermi level, and states are counted down to −17 eV. A shell may have gaps between its marks, so its centre is a mean and needn't be a level. Weight in a distant band can pull a mark far out, and the centre too.", "Densities of states are of both spins, and are converged to about 5%, except beside narrow peaks and in dips. Those at the Fermi level are averaged over about 0.1 eV, so beside a steep edge they take in its tail.", "The empty d shell of Rb isn't projected on, though those of Ca, Sr and Ba are. So the other atoms' figures take in part of that weight, and can read up to about a fifth higher than they would beside one of those three.", "The rest of the states lies in shells that aren't named, such as most elements' outer s, or in no orbital, as between the atoms. Most metals' empty p shells aren't projected on, so their neighbours' counts and shares take in part of that weight.", "These states are calculated without spin–orbit coupling, which would split Pb 6p and Rb 4p."], "structure": {"cell": {"a": 5.083, "c": 24.177}, "sites": [["Rb", "4e", 0, 0, 0.3027], ["Mg", "2a", 0, 0, 0], ["Mg", "8g", 0, 0.5, 0.0759], ["Pb", "2b", 0, 0, 0.5], ["Pb", "4e", 0, 0, 0.1378]], "relaxed_in": "r²SCAN", "starting_structure": "a calculated one, made by putting other elements into a structure from the Materials Project or the Crystallography Open Database and relaxing it with the learned potential PET-OMat"}, "values": {"filled_shells": {"Rb 4p": {"electrons_per_atom": 6.0, "centre_eV": -12.83, "lower_mark_eV": -12.9, "upper_mark_eV": -12.8}, "Pb 6s": {"electrons_per_atom": 1.8, "centre_eV": -8.74, "lower_mark_eV": -9.5, "upper_mark_eV": -5.6}, "Pb 6p": {"electrons_per_atom": 4.2, "centre_eV": -1.95, "lower_mark_eV": -4.2, "upper_mark_eV": -0.5}}, "states_at_the_fermi_level_per_eV_per_atom": 0.38, "mean_states_per_eV_per_atom_in_ranges_from_the_fermi_level": {"−1.5 to 0 eV": 0.42, "−0.3 to 0 eV": 0.31, "0 to 0.3 eV": 0.23, "0 to 1.5 eV": 0.27}, "shares_at_the_fermi_level_percent": {"Pb 6p": 63, "Pb 6s": 1, "the rest": 36}, "states_at_the_fermi_level_per_eV_per_atom_of_its_element": {"Pb 6s": 0.014, "Pb 6p": 0.81}}, "ground_state": {"method": "r²SCAN", "program": "our DFT code", "energy_above_hull_meV_per_atom": 0, "magnetic_order": "none"}, "notes_on_the_results": {"notes": ["Within 1.5 eV of the Fermi level the density of states, per eV and atom and averaged over about 0.1 eV, is highest (0.67) at −0.90 eV. It stays above half of that from −2.53 to −0.53 eV, which reaches beyond those 1.5 eV. Within 1.5 eV of the Fermi level it is lowest (0.15) at +0.30 eV.", "The remaining notes are on the crystal's structure and ground state.", "Spin–orbit coupling takes the ground state's density of states at the Fermi level from 0.38 to 0.25 per eV per atom."]}, "run_times": {"this_property": ["Our DFT code, r²SCAN single point with density of states (10 atoms, 7×7×7 k-mesh, 13×13×13 k-mesh for the density of states): 42 s on 16 vCPUs (Intel Xeon)."]}}